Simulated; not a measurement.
{"series": "Ions by the loss of H from InH2X, in the gas", "what_changes": "the ligand X", "about": "These values are gathered from the members' own records, and the series may have further members that aren't given here. A pair of members is compared in the methods that have both. The methods disagree on it if two put it in opposite orders, each by more than any stated margin, and it's otherwise too close to tell if one is within that margin. Signs are counted likewise. A percentage is null where the mean size is within the margin. Agreement between methods doesn't show that they're right.", "quantities": [{"quantity": "the threshold at 0 K of dissociative attachment, with the electron on what is lost, in eV", "methods_and_checks": ["A threshold is the least energy that an electron has to bring for the parts at rest, with no barrier or resonance calculated, and a negative one means that the step gives out energy. Single points in PySCF, in a triple-zeta basis with diffuse functions (quadruple zeta for CCSD(T)), on ωB97X-D3(BJ) structures, with a shared spin–orbit shift and, unless the value is vertical, zero-point energy. A member may never have been made. Each ion has the lowest form that any start reached. Other isomers weren't searched for, and may lie lower. Thresholds of attachment aren't checked against measurements."], "members": [{"member": "e⁻ + InH3 → InH2 + H⁻ (X = H)", "ωB97M-V": 2.3, "PBE0-D3(BJ)": 2.33, "r²SCAN-D4": 2.25, "B2GP-PLYP-D3(BJ)": 2.44, "CCSD(T)": 2.32}, {"member": "e⁻ + InH2Me → InHMe + H⁻ (X = Me)", "ωB97M-V": 2.29, "PBE0-D3(BJ)": 2.31, "r²SCAN-D4": 2.23, "B2GP-PLYP-D3(BJ)": 2.43, "CCSD(T)": 2.31}, {"member": "e⁻ + InH2Et → InHEt + H⁻ (X = Et)", "ωB97M-V": 2.28, "PBE0-D3(BJ)": 2.29, "r²SCAN-D4": 2.2, "B2GP-PLYP-D3(BJ)": 2.4, "CCSD(T)": 2.29}, {"member": "e⁻ + InH2(iPr) → InH(iPr) + H⁻ (X = iPr, isopropyl)", "ωB97M-V": 2.23, "PBE0-D3(BJ)": 2.24, "r²SCAN-D4": 2.14, "B2GP-PLYP-D3(BJ)": 2.34, "CCSD(T)": 2.25}, {"member": "e⁻ + InH2(tBu) → InH(tBu) + H⁻ (X = tBu, tert-butyl)", "ωB97M-V": 2.22, "PBE0-D3(BJ)": 2.22, "r²SCAN-D4": 2.12, "B2GP-PLYP-D3(BJ)": 2.33, "CCSD(T)": 2.23}, {"member": "e⁻ + InH2Ph → InHPh + H⁻ (X = Ph)", "ωB97M-V": 2.33, "PBE0-D3(BJ)": 2.34, "r²SCAN-D4": 2.25, "B2GP-PLYP-D3(BJ)": 2.45, "CCSD(T)": 2.34}, {"member": "e⁻ + InH2(SiMe3) → InH(SiMe3) + H⁻ (X = SiMe3, trimethylsilyl)", "ωB97M-V": 2.23, "PBE0-D3(BJ)": 2.24, "r²SCAN-D4": 2.17, "B2GP-PLYP-D3(BJ)": 2.35, "CCSD(T)": 2.24}, {"member": "e⁻ + InH2F → InHF + H⁻ (X = F)", "ωB97M-V": 2.2, "PBE0-D3(BJ)": 2.21, "r²SCAN-D4": 2.11, "B2GP-PLYP-D3(BJ)": 2.32, "CCSD(T)": 2.22}, {"member": "e⁻ + InH2Cl → InHCl + H⁻ (X = Cl)", "ωB97M-V": 2.2, "PBE0-D3(BJ)": 2.21, "r²SCAN-D4": 2.11, "B2GP-PLYP-D3(BJ)": 2.31, "CCSD(T)": 2.21}, {"member": "e⁻ + InH2Br → InHBr + H⁻ (X = Br)", "ωB97M-V": 2.18, "PBE0-D3(BJ)": 2.18, "r²SCAN-D4": 2.09, "B2GP-PLYP-D3(BJ)": 2.28, "CCSD(T)": 2.19}, {"member": "e⁻ + InH2I → InHI + H⁻ (X = I)", "ωB97M-V": 2.15, "PBE0-D3(BJ)": 2.16, "r²SCAN-D4": 2.07, "B2GP-PLYP-D3(BJ)": 2.25, "CCSD(T)": 2.16}, {"member": "e⁻ + InH2(NH2) → InH(NH2) + H⁻ (X = NH2, amido)", "ωB97M-V": 2.33, "PBE0-D3(BJ)": 2.35, "r²SCAN-D4": 2.26, "B2GP-PLYP-D3(BJ)": 2.46, "CCSD(T)": 2.35}, {"member": "e⁻ + InH2(NHMe) → InH(NHMe) + H⁻ (X = NHMe, methylamido)", "ωB97M-V": 2.34, "PBE0-D3(BJ)": 2.35, "r²SCAN-D4": 2.26, "B2GP-PLYP-D3(BJ)": 2.46, "CCSD(T)": 2.35}, {"member": "e⁻ + InH2(NHtBu) → InH(NHtBu) + H⁻ (X = NHtBu, tert-butylamido)", "ωB97M-V": 2.32, "PBE0-D3(BJ)": 2.33, "r²SCAN-D4": 2.24, "B2GP-PLYP-D3(BJ)": 2.44, "CCSD(T)": 2.34}, {"member": "e⁻ + InH2(NMe2) → InH(NMe2) + H⁻ (X = NMe2, dimethylamido)", "ωB97M-V": 2.34, "PBE0-D3(BJ)": 2.35, "r²SCAN-D4": 2.25, "B2GP-PLYP-D3(BJ)": 2.46, "CCSD(T)": 2.35}, {"member": "e⁻ + InH2(NEtMe) → InH(NEtMe) + H⁻ (X = NEtMe, ethylmethylamido)", "ωB97M-V": 2.31, "PBE0-D3(BJ)": 2.32, "r²SCAN-D4": 2.22, "B2GP-PLYP-D3(BJ)": 2.43, "CCSD(T)": 2.33}, {"member": "e⁻ + InH2(NEt2) → InH(NEt2) + H⁻ (X = NEt2, diethylamido)", "ωB97M-V": 2.31, "PBE0-D3(BJ)": 2.31, "r²SCAN-D4": 2.21, "B2GP-PLYP-D3(BJ)": 2.42, "CCSD(T)": 2.32}, {"member": "e⁻ + InH2(NiPr2) → InH(NiPr2) + H⁻ (X = NiPr2, diisopropylamido)", "ωB97M-V": 2.31, "PBE0-D3(BJ)": 2.31, "r²SCAN-D4": 2.21, "B2GP-PLYP-D3(BJ)": 2.42}, {"member": "e⁻ + InH2(hmds) → InH(hmds) + H⁻ (X = hmds, bis(trimethylsilyl)amido)", "ωB97M-V": 2.23, "PBE0-D3(BJ)": 2.25, "r²SCAN-D4": 2.14, "B2GP-PLYP-D3(BJ)": 2.36}, {"member": "e⁻ + InH2(OH) → InH(OH) + H⁻ (X = OH, hydroxo)", "ωB97M-V": 2.21, "PBE0-D3(BJ)": 2.22, "r²SCAN-D4": 2.12, "B2GP-PLYP-D3(BJ)": 2.33, "CCSD(T)": 2.23}, {"member": "e⁻ + InH2(OMe) → InH(OMe) + H⁻ (X = OMe, methoxo)", "ωB97M-V": 2.22, "PBE0-D3(BJ)": 2.22, "r²SCAN-D4": 2.13, "B2GP-PLYP-D3(BJ)": 2.34, "CCSD(T)": 2.24}, {"member": "e⁻ + InH2(OEt) → InH(OEt) + H⁻ (X = OEt, ethoxo)", "ωB97M-V": 2.22, "PBE0-D3(BJ)": 2.22, "r²SCAN-D4": 2.12, "B2GP-PLYP-D3(BJ)": 2.34, "CCSD(T)": 2.24}, {"member": "e⁻ + InH2(OiPr) → InH(OiPr) + H⁻ (X = OiPr, isopropoxo)", "ωB97M-V": 2.2, "PBE0-D3(BJ)": 2.2, "r²SCAN-D4": 2.1, "B2GP-PLYP-D3(BJ)": 2.32, "CCSD(T)": 2.23}, {"member": "e⁻ + InH2(OSiMe3) → InH(OSiMe3) + H⁻ (X = OSiMe3, trimethylsiloxo)", "ωB97M-V": 2.2, "PBE0-D3(BJ)": 2.2, "r²SCAN-D4": 2.1, "B2GP-PLYP-D3(BJ)": 2.31, "CCSD(T)": 2.22}, {"member": "e⁻ + InH2(SMe) → InH(SMe) + H⁻ (X = SMe, methanethiolato)", "ωB97M-V": 2.26, "PBE0-D3(BJ)": 2.26, "r²SCAN-D4": 2.18, "B2GP-PLYP-D3(BJ)": 2.36, "CCSD(T)": 2.27}], "agreement": {"margin": 0.05, "all methods": {"on_each_member's_sign": {"agree": 25, "disagree": 0}, "on_each_pair's_order": {"agree": 147, "disagree": 0, "too_close_to_tell": 153}}, "PBE0-D3(BJ) against ωB97M-V": {"on_each_member's_sign": {"agree": 25, "disagree": 0}, "on_each_pair's_order": {"agree": 158, "disagree": 0, "too_close_to_tell": 142}, "mean_difference": 0.0084, "mean_absolute_difference_as_percent_of_the_mean_size": 0.4, "mean_absolute_difference_in_changes_between_members_as_percent_of_their_mean_size": 12.7}, "r²SCAN-D4 against ωB97M-V": {"on_each_member's_sign": {"agree": 25, "disagree": 0}, "on_each_pair's_order": {"agree": 153, "disagree": 0, "too_close_to_tell": 147}, "mean_difference": -0.0852, "mean_absolute_difference_as_percent_of_the_mean_size": 3.8, "mean_absolute_difference_in_changes_between_members_as_percent_of_their_mean_size": 22.0}, "B2GP-PLYP-D3(BJ) against ωB97M-V": {"on_each_member's_sign": {"agree": 25, "disagree": 0}, "on_each_pair's_order": {"agree": 156, "disagree": 0, "too_close_to_tell": 144}, "mean_difference": 0.118, "mean_absolute_difference_as_percent_of_the_mean_size": 5.2, "mean_absolute_difference_in_changes_between_members_as_percent_of_their_mean_size": 17.1}, "CCSD(T) against ωB97M-V": {"on_each_member's_sign": {"agree": 23, "disagree": 0}, "on_each_pair's_order": {"agree": 132, "disagree": 0, "too_close_to_tell": 121}, "mean_difference": 0.0157, "mean_absolute_difference_as_percent_of_the_mean_size": 0.7, "mean_absolute_difference_in_changes_between_members_as_percent_of_their_mean_size": 9.0}}}, {"quantity": "the threshold at 0 K of dissociative ionisation, in eV", "methods_and_checks": ["A threshold is the least energy that an electron has to bring for the parts at rest, with no barrier or resonance calculated, and a negative one means that the step gives out energy. Single points in PySCF, in a triple-zeta basis with diffuse functions (quadruple zeta for CCSD(T)), on ωB97X-D3(BJ) structures, with a shared spin–orbit shift and, unless the value is vertical, zero-point energy. A member may never have been made. Each ion has the lowest form that any start reached. Other isomers weren't searched for, and may lie lower. The check that follows covers only the members that are marked as within it. On 16 measured thresholds of dissociative ionisation (of halomethanes, three hydrides and three carbonyls), ωB97M-V is off by a mean of 0.25 eV (2.1%), which passes the limit of 3% that was set beforehand, as do its trends."], "members": [{"member": "e⁻ + InH3 → InH2⁺ + H + 2 e⁻ (X = H)", "ωB97M-V": 9.72, "PBE0-D3(BJ)": 9.62, "r²SCAN-D4": 9.72, "B2GP-PLYP-D3(BJ)": 9.6, "CCSD(T)": 9.72}, {"member": "e⁻ + InH2Me → InHMe⁺ + H + 2 e⁻ (X = Me)", "ωB97M-V": 9.27, "PBE0-D3(BJ)": 9.13, "r²SCAN-D4": 9.22, "B2GP-PLYP-D3(BJ)": 9.12, "CCSD(T)": 9.27}, {"member": "e⁻ + InH2Et → InHEt⁺ + H + 2 e⁻ (X = Et)", "ωB97M-V": 9.16, "PBE0-D3(BJ)": 9.0, "r²SCAN-D4": 9.1, "B2GP-PLYP-D3(BJ)": 9.0, "CCSD(T)": 9.15}, {"member": "e⁻ + InH2(iPr) → InH(iPr)⁺ + H + 2 e⁻ (X = iPr, isopropyl)", "ωB97M-V": 9.05, "PBE0-D3(BJ)": 8.87, "r²SCAN-D4": 8.96, "B2GP-PLYP-D3(BJ)": 8.86, "CCSD(T)": 9.04}, {"member": "e⁻ + InH2(tBu) → InH(tBu)⁺ + H + 2 e⁻ (X = tBu, tert-butyl)", "ωB97M-V": 8.98, "PBE0-D3(BJ)": 8.79, "r²SCAN-D4": 8.88, "B2GP-PLYP-D3(BJ)": 8.8, "CCSD(T)": 8.96}, {"member": "e⁻ + InH2Ph → InHPh⁺ + H + 2 e⁻ (X = Ph)", "ωB97M-V": 9.21, "PBE0-D3(BJ)": 9.03, "r²SCAN-D4": 9.11, "B2GP-PLYP-D3(BJ)": 9.03, "CCSD(T)": 9.21}, {"member": "e⁻ + InH2(SiMe3) → InH(SiMe3)⁺ + H + 2 e⁻ (X = SiMe3, trimethylsilyl)", "ωB97M-V": 8.65, "PBE0-D3(BJ)": 8.5, "r²SCAN-D4": 8.61, "B2GP-PLYP-D3(BJ)": 8.48, "CCSD(T)": 8.68}, {"member": "e⁻ + InH2F → InHF⁺ + H + 2 e⁻ (X = F)", "ωB97M-V": 10.62, "PBE0-D3(BJ)": 10.51, "r²SCAN-D4": 10.59, "B2GP-PLYP-D3(BJ)": 10.53, "CCSD(T)": 10.63}, {"member": "e⁻ + InH2Cl → InHCl⁺ + H + 2 e⁻ (X = Cl)", "ωB97M-V": 10.31, "PBE0-D3(BJ)": 10.2, "r²SCAN-D4": 10.3, "B2GP-PLYP-D3(BJ)": 10.2, "CCSD(T)": 10.32}, {"member": "e⁻ + InH2Br → InHBr⁺ + H + 2 e⁻ (X = Br)", "ωB97M-V": 10.17, "PBE0-D3(BJ)": 10.04, "r²SCAN-D4": 10.14, "B2GP-PLYP-D3(BJ)": 10.03, "CCSD(T)": 10.17}, {"member": "e⁻ + InH2I → InHI⁺ + H + 2 e⁻ (X = I)", "ωB97M-V": 9.96, "PBE0-D3(BJ)": 9.82, "r²SCAN-D4": 9.91, "B2GP-PLYP-D3(BJ)": 9.78, "CCSD(T)": 9.93}, {"member": "e⁻ + InH2(NH2) → InH(NH2)⁺ + H + 2 e⁻ (X = NH2, amido)", "note": "InH(NH2)⁺ keeps 1 imaginary mode, of up to 73i cm⁻¹, which pushing the atoms that way didn't remove.", "ωB97M-V": 9.69, "PBE0-D3(BJ)": 9.56, "r²SCAN-D4": 9.67, "B2GP-PLYP-D3(BJ)": 9.58, "CCSD(T)": 9.72}, {"member": "e⁻ + InH2(NHMe) → InH(NHMe)⁺ + H + 2 e⁻ (X = NHMe, methylamido)", "ωB97M-V": 9.61, "PBE0-D3(BJ)": 9.47, "r²SCAN-D4": 9.57, "B2GP-PLYP-D3(BJ)": 9.47, "CCSD(T)": 9.62}, {"member": "e⁻ + InH2(NHtBu) → InH(NHtBu)⁺ + H + 2 e⁻ (X = NHtBu, tert-butylamido)", "ωB97M-V": 9.26, "PBE0-D3(BJ)": 9.1, "r²SCAN-D4": 9.18, "B2GP-PLYP-D3(BJ)": 9.12, "CCSD(T)": 9.28}, {"member": "e⁻ + InH2(NMe2) → InH(NMe2)⁺ + H + 2 e⁻ (X = NMe2, dimethylamido)", "ωB97M-V": 9.56, "PBE0-D3(BJ)": 9.41, "r²SCAN-D4": 9.5, "B2GP-PLYP-D3(BJ)": 9.39, "CCSD(T)": 9.55}, {"member": "e⁻ + InH2(NEtMe) → InH(NEtMe)⁺ + H + 2 e⁻ (X = NEtMe, ethylmethylamido)", "ωB97M-V": 9.29, "PBE0-D3(BJ)": 9.13, "r²SCAN-D4": 9.2, "B2GP-PLYP-D3(BJ)": 9.13, "CCSD(T)": 9.29}, {"member": "e⁻ + InH2(NEt2) → InH(NEt2)⁺ + H + 2 e⁻ (X = NEt2, diethylamido)", "ωB97M-V": 9.05, "PBE0-D3(BJ)": 8.88, "r²SCAN-D4": 8.93, "B2GP-PLYP-D3(BJ)": 8.9, "CCSD(T)": 9.06}, {"member": "e⁻ + InH2(NiPr2) → InH(NiPr2)⁺ + H + 2 e⁻ (X = NiPr2, diisopropylamido)", "ωB97M-V": 8.89, "PBE0-D3(BJ)": 8.71, "r²SCAN-D4": 8.76, "B2GP-PLYP-D3(BJ)": 8.74}, {"member": "e⁻ + InH2(hmds) → InH(hmds)⁺ + H + 2 e⁻ (X = hmds, bis(trimethylsilyl)amido)", "ωB97M-V": 8.9, "PBE0-D3(BJ)": 8.71, "r²SCAN-D4": 8.77, "B2GP-PLYP-D3(BJ)": 8.74}, {"member": "e⁻ + InH2(OH) → InH(OH)⁺ + H + 2 e⁻ (X = OH, hydroxo)", "ωB97M-V": 10.05, "PBE0-D3(BJ)": 9.92, "r²SCAN-D4": 10.02, "B2GP-PLYP-D3(BJ)": 9.94, "CCSD(T)": 10.06}, {"member": "e⁻ + InH2(OMe) → InH(OMe)⁺ + H + 2 e⁻ (X = OMe, methoxo)", "ωB97M-V": 9.95, "PBE0-D3(BJ)": 9.81, "r²SCAN-D4": 9.89, "B2GP-PLYP-D3(BJ)": 9.79, "CCSD(T)": 9.94}, {"member": "e⁻ + InH2(OEt) → InH(OEt)⁺ + H + 2 e⁻ (X = OEt, ethoxo)", "ωB97M-V": 9.75, "PBE0-D3(BJ)": 9.6, "r²SCAN-D4": 9.66, "B2GP-PLYP-D3(BJ)": 9.61, "CCSD(T)": 9.75}, {"member": "e⁻ + InH2(OiPr) → InH(OiPr)⁺ + H + 2 e⁻ (X = OiPr, isopropoxo)", "ωB97M-V": 9.66, "PBE0-D3(BJ)": 9.51, "r²SCAN-D4": 9.56, "B2GP-PLYP-D3(BJ)": 9.52, "CCSD(T)": 9.67}, {"member": "e⁻ + InH2(OSiMe3) → InH(OSiMe3)⁺ + H + 2 e⁻ (X = OSiMe3, trimethylsiloxo)", "ωB97M-V": 9.69, "PBE0-D3(BJ)": 9.53, "r²SCAN-D4": 9.59, "B2GP-PLYP-D3(BJ)": 9.57, "CCSD(T)": 9.72}, {"member": "e⁻ + InH2(SMe) → InH(SMe)⁺ + H + 2 e⁻ (X = SMe, methanethiolato)", "ωB97M-V": 9.7, "PBE0-D3(BJ)": 9.56, "r²SCAN-D4": 9.65, "B2GP-PLYP-D3(BJ)": 9.55, "CCSD(T)": 9.7}], "agreement": {"margin": 0.05, "all methods": {"on_each_member's_sign": {"agree": 25, "disagree": 0}, "on_each_pair's_order": {"agree": 274, "disagree": 0, "too_close_to_tell": 26}}, "PBE0-D3(BJ) against ωB97M-V": {"on_each_member's_sign": {"agree": 25, "disagree": 0}, "on_each_pair's_order": {"agree": 278, "disagree": 0, "too_close_to_tell": 22}, "mean_difference": -0.15, "mean_absolute_difference_as_percent_of_the_mean_size": 1.6, "mean_absolute_difference_in_changes_between_members_as_percent_of_their_mean_size": 4.9}, "r²SCAN-D4 against ωB97M-V": {"on_each_member's_sign": {"agree": 25, "disagree": 0}, "on_each_pair's_order": {"agree": 276, "disagree": 0, "too_close_to_tell": 24}, "mean_difference": -0.0664, "mean_absolute_difference_as_percent_of_the_mean_size": 0.7, "mean_absolute_difference_in_changes_between_members_as_percent_of_their_mean_size": 7.6}, "B2GP-PLYP-D3(BJ) against ωB97M-V": {"on_each_member's_sign": {"agree": 25, "disagree": 0}, "on_each_pair's_order": {"agree": 277, "disagree": 0, "too_close_to_tell": 23}, "mean_difference": -0.147, "mean_absolute_difference_as_percent_of_the_mean_size": 1.5, "mean_absolute_difference_in_changes_between_members_as_percent_of_their_mean_size": 5.2}, "CCSD(T) against ωB97M-V": {"on_each_member's_sign": {"agree": 23, "disagree": 0}, "on_each_pair's_order": {"agree": 230, "disagree": 0, "too_close_to_tell": 23}, "mean_difference": 0.00348, "mean_absolute_difference_as_percent_of_the_mean_size": 0.1, "mean_absolute_difference_in_changes_between_members_as_percent_of_their_mean_size": 3.1}}}, {"quantity": "the threshold at 0 K of dissociative attachment, with the electron on what remains, in eV", "methods_and_checks": ["A threshold is the least energy that an electron has to bring for the parts at rest, with no barrier or resonance calculated, and a negative one means that the step gives out energy. Single points in PySCF, in a triple-zeta basis with diffuse functions (quadruple zeta for CCSD(T)), on ωB97X-D3(BJ) structures, with a shared spin–orbit shift and, unless the value is vertical, zero-point energy. A member may never have been made. Each ion has the lowest form that any start reached. Other isomers weren't searched for, and may lie lower. Thresholds of attachment aren't checked against measurements."], "members": [{"member": "e⁻ + InH3 → InH2⁻ + H (X = H)", "ωB97M-V": 1.71, "PBE0-D3(BJ)": 1.59, "r²SCAN-D4": 1.62, "B2GP-PLYP-D3(BJ)": 1.63, "CCSD(T)": 1.63}, {"member": "e⁻ + InH2Me → InHMe⁻ + H (X = Me)", "ωB97M-V": 1.8, "PBE0-D3(BJ)": 1.69, "r²SCAN-D4": 1.7, "B2GP-PLYP-D3(BJ)": 1.69, "CCSD(T)": 1.7}, {"member": "e⁻ + InH2Et → InHEt⁻ + H (X = Et)", "ωB97M-V": 1.75, "PBE0-D3(BJ)": 1.65, "r²SCAN-D4": 1.65, "B2GP-PLYP-D3(BJ)": 1.65, "CCSD(T)": 1.66}, {"member": "e⁻ + InH2(iPr) → InH(iPr)⁻ + H (X = iPr, isopropyl)", "ωB97M-V": 1.66, "PBE0-D3(BJ)": 1.57, "r²SCAN-D4": 1.56, "B2GP-PLYP-D3(BJ)": 1.55, "CCSD(T)": 1.57}, {"member": "e⁻ + InH2(tBu) → InH(tBu)⁻ + H (X = tBu, tert-butyl)", "ωB97M-V": 1.58, "PBE0-D3(BJ)": 1.48, "r²SCAN-D4": 1.47, "B2GP-PLYP-D3(BJ)": 1.47, "CCSD(T)": 1.48}, {"member": "e⁻ + InH2Ph → InHPh⁻ + H (X = Ph)", "ωB97M-V": 1.49, "PBE0-D3(BJ)": 1.41, "r²SCAN-D4": 1.42, "B2GP-PLYP-D3(BJ)": 1.39, "CCSD(T)": 1.39}, {"member": "e⁻ + InH2(SiMe3) → InH(SiMe3)⁻ + H (X = SiMe3, trimethylsilyl)", "ωB97M-V": 1.6, "PBE0-D3(BJ)": 1.51, "r²SCAN-D4": 1.53, "B2GP-PLYP-D3(BJ)": 1.5, "CCSD(T)": 1.48}, {"member": "e⁻ + InH2F → InHF⁻ + H (X = F)", "ωB97M-V": 0.97, "PBE0-D3(BJ)": 0.88, "r²SCAN-D4": 0.92, "B2GP-PLYP-D3(BJ)": 0.86, "CCSD(T)": 0.91}, {"member": "e⁻ + InH2Cl → InHCl⁻ + H (X = Cl)", "ωB97M-V": 0.77, "PBE0-D3(BJ)": 0.68, "r²SCAN-D4": 0.71, "B2GP-PLYP-D3(BJ)": 0.65, "CCSD(T)": 0.7}, {"member": "e⁻ + InH2Br → InHBr⁻ + H (X = Br)", "ωB97M-V": 0.69, "PBE0-D3(BJ)": 0.6, "r²SCAN-D4": 0.64, "B2GP-PLYP-D3(BJ)": 0.57, "CCSD(T)": 0.62}, {"member": "e⁻ + InH2I → InHI⁻ + H (X = I)", "ωB97M-V": 0.58, "PBE0-D3(BJ)": 0.5, "r²SCAN-D4": 0.54, "B2GP-PLYP-D3(BJ)": 0.47, "CCSD(T)": 0.52}, {"member": "e⁻ + InH2(NH2) → InH(NH2)⁻ + H (X = NH2, amido)", "note": "InH(NH2)⁻ keeps 1 imaginary mode, of up to 91i cm⁻¹, which pushing the atoms that way didn't remove.", "ωB97M-V": 1.57, "PBE0-D3(BJ)": 1.49, "r²SCAN-D4": 1.49, "B2GP-PLYP-D3(BJ)": 1.47, "CCSD(T)": 1.5}, {"member": "e⁻ + InH2(NHMe) → InH(NHMe)⁻ + H (X = NHMe, methylamido)", "ωB97M-V": 1.52, "PBE0-D3(BJ)": 1.43, "r²SCAN-D4": 1.43, "B2GP-PLYP-D3(BJ)": 1.43, "CCSD(T)": 1.46}, {"member": "e⁻ + InH2(NHtBu) → InH(NHtBu)⁻ + H (X = NHtBu, tert-butylamido)", "ωB97M-V": 1.47, "PBE0-D3(BJ)": 1.39, "r²SCAN-D4": 1.38, "B2GP-PLYP-D3(BJ)": 1.38, "CCSD(T)": 1.4}, {"member": "e⁻ + InH2(NMe2) → InH(NMe2)⁻ + H (X = NMe2, dimethylamido)", "ωB97M-V": 1.43, "PBE0-D3(BJ)": 1.33, "r²SCAN-D4": 1.33, "B2GP-PLYP-D3(BJ)": 1.34, "CCSD(T)": 1.38}, {"member": "e⁻ + InH2(NEtMe) → InH(NEtMe)⁻ + H (X = NEtMe, ethylmethylamido)", "ωB97M-V": 1.42, "PBE0-D3(BJ)": 1.32, "r²SCAN-D4": 1.32, "B2GP-PLYP-D3(BJ)": 1.32, "CCSD(T)": 1.36}, {"member": "e⁻ + InH2(NEt2) → InH(NEt2)⁻ + H (X = NEt2, diethylamido)", "ωB97M-V": 1.41, "PBE0-D3(BJ)": 1.31, "r²SCAN-D4": 1.31, "B2GP-PLYP-D3(BJ)": 1.31, "CCSD(T)": 1.34}, {"member": "e⁻ + InH2(NiPr2) → InH(NiPr2)⁻ + H (X = NiPr2, diisopropylamido)", "ωB97M-V": 1.39, "PBE0-D3(BJ)": 1.29, "r²SCAN-D4": 1.28, "B2GP-PLYP-D3(BJ)": 1.29}, {"member": "e⁻ + InH2(hmds) → InH(hmds)⁻ + H (X = hmds, bis(trimethylsilyl)amido)", "ωB97M-V": 0.98, "PBE0-D3(BJ)": 0.91, "r²SCAN-D4": 0.92, "B2GP-PLYP-D3(BJ)": 0.88}, {"member": "e⁻ + InH2(OH) → InH(OH)⁻ + H (X = OH, hydroxo)", "ωB97M-V": 1.24, "PBE0-D3(BJ)": 1.16, "r²SCAN-D4": 1.18, "B2GP-PLYP-D3(BJ)": 1.14, "CCSD(T)": 1.18}, {"member": "e⁻ + InH2(OMe) → InH(OMe)⁻ + H (X = OMe, methoxo)", "ωB97M-V": 1.14, "PBE0-D3(BJ)": 1.05, "r²SCAN-D4": 1.07, "B2GP-PLYP-D3(BJ)": 1.05, "CCSD(T)": 1.08}, {"member": "e⁻ + InH2(OEt) → InH(OEt)⁻ + H (X = OEt, ethoxo)", "ωB97M-V": 1.11, "PBE0-D3(BJ)": 1.02, "r²SCAN-D4": 1.04, "B2GP-PLYP-D3(BJ)": 1.02, "CCSD(T)": 1.05}, {"member": "e⁻ + InH2(OiPr) → InH(OiPr)⁻ + H (X = OiPr, isopropoxo)", "ωB97M-V": 1.08, "PBE0-D3(BJ)": 1.0, "r²SCAN-D4": 1.01, "B2GP-PLYP-D3(BJ)": 0.99, "CCSD(T)": 1.02}, {"member": "e⁻ + InH2(OSiMe3) → InH(OSiMe3)⁻ + H (X = OSiMe3, trimethylsiloxo)", "ωB97M-V": 0.91, "PBE0-D3(BJ)": 0.84, "r²SCAN-D4": 0.85, "B2GP-PLYP-D3(BJ)": 0.81, "CCSD(T)": 0.83}, {"member": "e⁻ + InH2(SMe) → InH(SMe)⁻ + H (X = SMe, methanethiolato)", "ωB97M-V": 1.08, "PBE0-D3(BJ)": 1.0, "r²SCAN-D4": 1.02, "B2GP-PLYP-D3(BJ)": 0.96, "CCSD(T)": 1.0}], "agreement": {"margin": 0.05, "all methods": {"on_each_member's_sign": {"agree": 25, "disagree": 0}, "on_each_pair's_order": {"agree": 267, "disagree": 0, "too_close_to_tell": 33}}, "PBE0-D3(BJ) against ωB97M-V": {"on_each_member's_sign": {"agree": 25, "disagree": 0}, "on_each_pair's_order": {"agree": 273, "disagree": 0, "too_close_to_tell": 27}, "mean_difference": -0.09, "mean_absolute_difference_as_percent_of_the_mean_size": 7.0, "mean_absolute_difference_in_changes_between_members_as_percent_of_their_mean_size": 3.3}, "r²SCAN-D4 against ωB97M-V": {"on_each_member's_sign": {"agree": 25, "disagree": 0}, "on_each_pair's_order": {"agree": 273, "disagree": 0, "too_close_to_tell": 27}, "mean_difference": -0.0784, "mean_absolute_difference_as_percent_of_the_mean_size": 6.1, "mean_absolute_difference_in_changes_between_members_as_percent_of_their_mean_size": 6.0}, "B2GP-PLYP-D3(BJ) against ωB97M-V": {"on_each_member's_sign": {"agree": 25, "disagree": 0}, "on_each_pair's_order": {"agree": 273, "disagree": 0, "too_close_to_tell": 27}, "mean_difference": -0.101, "mean_absolute_difference_as_percent_of_the_mean_size": 7.8, "mean_absolute_difference_in_changes_between_members_as_percent_of_their_mean_size": 2.9}, "CCSD(T) against ωB97M-V": {"on_each_member's_sign": {"agree": 23, "disagree": 0}, "on_each_pair's_order": {"agree": 229, "disagree": 0, "too_close_to_tell": 24}, "mean_difference": -0.0748, "mean_absolute_difference_as_percent_of_the_mean_size": 5.7, "mean_absolute_difference_in_changes_between_members_as_percent_of_their_mean_size": 4.8}}}]}